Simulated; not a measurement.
{"formula": "LiVTeO6", "space_group": "P-31c", "property": "spin–orbit splittings at the band edges", "method": {"name": "r²SCAN with spin–orbit coupling", "program": "dft", "known_error": "In our tests on 11 semiconductors with no atom heavier than tellurium, r²SCAN's split-off energies were typically 5% under the measured ones (in Carrier and Wei, arXiv:cond-mat/0403409), while its gaps are usually too narrow, and its spin splittings have had only one test against measurement (Sakano et al., arXiv:1205.3005)."}, "notes": ["The bands, and so the gap, were made self-consistent with spin–orbit coupling, with no atom moved.", "The crystal has an inversion, which with time reversal keeps every level twofold, so no band's spins are split.", "Coordinates of k are in the reciprocal axes of the conventional cell.", "The remaining notes are on the crystal's structure and ground state.", "The gap in r²SCAN is typically 20 to 30% too narrow, by our tests."], "structure": {"cell": {"a": 5.03, "c": 9.363}, "sites": [["Li", "2b", 0, 0, 0], ["V", "2c", "1/3", "2/3", 0.25], ["Te", "2d", "2/3", "1/3", 0.25], ["O", "12i", 0.0068, 0.3745, 0.1383]], "relaxed_in": "r²SCAN", "starting_structure": "a calculated one from the Alexandria database"}, "values": {"r²SCAN_gap_without_the_coupling_eV": 1.77, "r²SCAN_gap_with_the_coupling_eV": 1.77, "valence_top_at": "near k = (0.18, 0.18, 0.07)", "conduction_bottom_at": "Γ", "valence_spin_splitting_meV": 0, "valence_spin_splitting_coefficient_α_eV_Å": 0, "conduction_spin_splitting_meV": 0, "conduction_spin_splitting_coefficient_α_eV_Å": 0}, "ground_state": {"method": "r²SCAN", "program": "dft", "energy_above_hull_meV_per_atom": 66, "magnetic_order": "none"}, "notes_on_the_results": {"notes": ["Without the coupling, neither edge is a threefold level that lies clear of the other bands, so no split-off energy is given."]}, "run_times": {"this_property": ["r²SCAN+SOC single point with band energies (18 atoms, 48 k-points, with a search for the band edges over many further k-points): 21 s on 16 vCPUs (Intel Xeon)."]}}